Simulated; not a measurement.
{"formula": "SrSi6", "space_group": "Cmcm", "property": "surface energy and work function", "of": {"face": "(1 1 0)", "termination": "2 Si, with Sr at 0.69 Å beneath it as cut"}, "method": {"name": "r²SCAN on a slab", "program": "dft", "known_error": "In our r²SCAN tests, work functions were 0.2 eV too low on average and up to 0.7 (37 faces of 16 crystals), and five elements' mean surface energies within 21% of measurement; compounds' are untested."}, "notes": ["The surface stress is rough: in our test on one face of a metal, it went from 0.8 to 1.9 N/m with the mesh and the thickness.", "The cut breaks 24.3 Sr–Si (3.16 to 3.54 Å) and 9.1 Si–Si (2.41 to 2.45 Å) bonds per nm², for the two new faces together.", "The slab is bare and stoichiometric. A learned potential (PET-OMat) chose its cut and starting positions, from which r²SCAN relaxed it. A reconstruction may have been missed, and no other thickness was tried."], "values": {"surface_energy_J_per_m2": 0.66, "work_function_eV": 3.64, "tensile_surface_stress_averaged_over_directions_N_per_m": -0.8, "outer_atoms_move_out_from_slab_middle_A": {"Si": -0.52}}, "structure": {"cell": {"a": 4.471, "b": 10.272, "c": 11.758}, "sites": [["Sr", "4c", 0, 0.227, 0.25], ["Si", "8f", 0, 0.0581, 0.6479], ["Si", "8f", 0, 0.2533, 0.5383], ["Si", "8f", 0, 0.4774, 0.5998]], "relaxed_in": "r²SCAN", "starting_structure": "a calculated one from the Materials Project", "slab": {"atoms": 42, "thickness_A": 12.3, "surface_cell": {"a": 5.6, "b": 11.76, "gamma": 90.0}}}, "ground_state": {"method": "r²SCAN", "program": "dft", "energy_above_hull_meV_per_atom": 105, "magnetic_order": "none"}, "notes_on_the_results": {"notes": ["Another cut of this face gives 0.77 J/m²."]}, "run_times": {"this_property": ["The learned potential PET-OMat, first guess at the structure, which DFT may not use (14 atoms): 8 s on 4 vCPUs (AMD EPYC).", "The learned potential PET-OMat, screening and relaxations of candidate slabs, 3 runs (at most 112 atoms): from 26 s (1 face) to 4.5 min (14 faces) on 16 vCPUs, summing to 5.4 min.", "r²SCAN relaxation in a fixed cell, 4 runs (cell with vacuum): from 27 s (28 atoms, 35 k-points, 6 steps) to 57 s (42 atoms, 28 k-points, 8 steps) on 16 vCPUs (AMD EPYC), summing to 3.1 min.", "r²SCAN single point, 7 runs: from 22 s (14 atoms, 800 k-points) to 45 s (28 atoms, 420 k-points) on 16 vCPUs (AMD EPYC), summing to 4.3 min.", "Together these used 3.4 vCPU-hours.", "These runs were for 4 cuts of its faces together."]}}